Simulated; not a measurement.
{"property": "capture of carriers at a defect's level", "host": "4H-SiC", "formula": "SiC", "space_group": "P6_3mc", "defect": "a vacancy of C next to a vacancy of C", "symbol": "v_C–v_C", "level": "(+3/+2)", "lies_on": "the hexagonal site of C and the quasi-cubic site of C", "series": ["Capture at the levels of v_C–v_C in 4H-SiC", "Capture at the (+3/+2) level of v_C in 4H-SiC, alone and with a neighbouring defect"], "method": "Every value is calculated by DFT, and not measured, in our plane-wave PAW DFT code. Each is under its method's name: the screened hybrid HSE06; DD-r²SCAN, which is r²SCAN with a share of 1/ε∞ = 0.151 of unscreened exact exchange; the middle-range hybrid HISS; or plain r²SCAN, whose gap is too narrow. The cell has 160 sites, on r²SCAN's lattice, with a shifted 2×2×2 k-mesh and smooth cutoffs centred on 390 eV (HSE06, DD-r²SCAN, HISS and r²SCAN). Each charge's start came from a search of many sites, shapes and spins in r²SCAN and HSE06, on an earlier build. HSE06 relaxed those starts. To find two states that a downhill path joins, one charge's structure is then given the other charge and relaxed. Each method relaxed both states at those spins, and followed each along the line through the minima, with closed shells kept unpolarised. Lower electronic states were searched for at both minima's structures, and not at the other points. The points take a looser SCF tolerance than the default, which moved a test's energy by under 0.2 meV. Where the carrier leaves its orbital on the defect, the difference of the two curves is extended as a straight line. Levels have Kumagai and Oba's correction (Phys. Rev. B 89, 195205), and count from that method's own band edges. The ions beyond the cell are added, as a second vibration that a point charge displaces, to the relaxation energies, Huang–Rhys factors, light, barriers and cross-sections. Cross-sections follow Alkauskas, Yan and Van de Walle (Phys. Rev. B 90, 075202), on each method's anharmonic curves. All take HSE06's electron–phonon coupling with the bands within 26 meV of the edge, uncorrected for the cell's charge, and a point charge's Sommerfeld factor at HSE06's harmonic mean mass. That analysis is by our own code. There is no spin–orbit coupling, dispersion term, vibrational entropy or narrowing of the gap by vibrations.", "lab_check": {"result": "This kind missed most of the marks that were set before it was compared with measurements. Only its levels passed. The figures are HSE06's, mostly for Si, Ge and GaN, and no gate oxide or silicon nitride was checked.", "levels": "Passed in HSE06 and DD-r²SCAN, and missed in the other two. 55 of 57 were found, and missed by 0.13 eV on average (10% of the gap), and by up to 0.67. DD-r²SCAN's missed by 0.13, HISS's by 0.18 and r²SCAN's by 0.28. Differences within a host missed by 0.14 eV, which is 90% of their mean size, though those over 0.2 eV had the right sign in 93% of pairs. The only three in oxides (Ga₂O₃ and ZnO) were all about 0.4 eV too shallow (34 to 71% of their depth). HSE06's gaps of GaN and AlN are 8% too narrow, and the other hybrids' 5 to 16% too wide. Oxides' gaps may be further off.", "relaxation_energies": "Missed. 20 were too large by 0.17 eV on average (53% of the measured mean), as an offset and not a factor, and the other hybrids' were larger still. In GaN about 0.07 eV of that comes from how the measured ones are defined. Changes within a host were good to 28%, and those over 0.1 eV had the right sign in 96% of pairs. Ten phonon energies were 37% too low, largely as they leave out the ions beyond the cell.", "light": "Missed. All 16 energies were too low, by 0.45 eV on average (17%; DD-r²SCAN's missed by 12% and HISS's by 11%) and by up to 1.3 in ZnO, though changes over 0.2 eV within a host all had the right sign. Ten widths in GaN were within 11% on average, but their order was unreliable.", "cross_sections": "Missed badly. 30 of 44 got a value. The 16 that release under three times their relaxation energy were off by a median factor of 10, and by up to 10⁵. The other 14 were off by a median factor of about 6,000, and by up to 10¹⁰ or more, nearly all too low, as were all 7 at attractive centres.", "barriers": "Missed. The cross-sections' own had a value for only 11, which missed by 0.02 eV on average, or as much as their size. Of the 16 classical barriers on the curves, 8 were under 0.1 eV, and the rest were 0.12 to 2.3 eV. So a high barrier or a small cross-section here doesn't show that the real capture is slow."}, "known_error": "A random sample, of 69 levels of 25 defects, was repeated in HSE06 in a cell about twice as large, at one k-point. In gaps over 2 eV the levels moved by 0.3% of the gap on average, the relaxation energies by 1.5% of their mean and the barriers by 5% of theirs. In narrower gaps those were 1.3%, 7% and 27%, the last mostly in a few cases. Cross-sections typically moved under twofold, but at worst by over 10⁵ (in Ge). By the later, fuller set of those repeats, about one in nine distances between the minima, and one in seven Huang–Rhys factors, moved by 10% or more. Searching 26 crossings in all coordinates changed their barriers by about 20% of their mean, and lowered 5 by over 0.1 eV. In a small cell, VASP's HSE06 repeated 172 sums of the two relaxation energies to 0.3% of their mean in the wider gaps, and to 0.5% in the narrower. In one more it ended in another electronic state, and was 55% higher. A barrier that rests on an extended curve is rough. Searching 61 defects again, with three times the random moves, found a lower state at 7 of their 183 stable charges (4%).", "definitions": "Q is the mass-weighted distance along the straight line from the higher charge's minimum (x = 0) to the lower's (x = 1). A charge's relaxation energy is its energy at the other's structure above its own minimum. Its phonon energy is from the cell's curvature along Q about that minimum, and its Huang–Rhys factor counts the phonons in its relaxation. A barrier on the curves is the least classical energy at which the two states meet, with the carrier at its band's edge. Tunnelling or a crossing off the line can make a real activation energy far lower, and a repulsive centre's field adds to it. Marcus's is (released − λ)²/4λ, for the mean relaxation energy λ, where the two are within twofold. A capture is inverted if it releases more than the final charge's relaxation energy. Light's energies are vertical ones, between the level and that band's edge. They're given where they lie in the gap and both charges keep the carrier on the defect, and don't show that it glows. A width is at half height, for a Gaussian. It takes one vibration along the line for all those in the cell, and so is narrower than they would give wherever soft and stiff ones both take part. A cross-section is for direct capture by many phonons alone, into one final structure, and is the coefficient over √(3kT/m), with the density-of-states mass. It leaves out capture through excited or hydrogen-like states, other vibrations, Auger capture and light, so a real one can be far larger. The carrier is taken to be in its band, though many oxides trap holes by themselves. A host's atom between the sites, with an empty site beside it, has sometimes just swung aside by about 1 Å, with its bonds whole. A small v is a vacancy.", "notes_with_values_in_HSE06_unless_they_name_another_method": ["Some of these results are doubtful; see the notes after them."], "band_gap_eV": {"HSE06": 3.14, "DD-r²SCAN": 3.5, "HISS": 3.68, "r²SCAN": 2.61}, "level_above_valence_band_eV": {"HSE06": 0.45, "DD-r²SCAN": 0.64, "HISS": 0.73, "r²SCAN": 0.13}, "distance_between_the_minima_u½Å": {"HSE06": 4.19, "DD-r²SCAN": 4.18, "HISS": 4.22, "r²SCAN": 4.14}, "longest_move_of_an_atom_Å": {"HSE06": 0.66, "DD-r²SCAN": 0.66, "HISS": 0.66, "r²SCAN": 0.65}, "part_of_each_relaxation_energy_from_ions_beyond_the_cell_eV": 0.09, "states": [{"charge": 3, "net_spin_μB": 1, "structure_in_HSE06": "A 4-fold site of C is empty. A 4-fold site of C is empty. The two empty sites are 3.09 Å apart.", "relaxation_energy_eV": {"HSE06": 0.63, "DD-r²SCAN": 0.65, "HISS": 0.66, "r²SCAN": 0.6}, "phonon_energy_meV": {"HSE06": 23, "DD-r²SCAN": 23, "HISS": 24, "r²SCAN": 23}, "Huang_Rhys_factor": {"HSE06": 24.0, "DD-r²SCAN": 25.0, "HISS": 25.0, "r²SCAN": 23.0}}, {"charge": 2, "net_spin_μB": 0, "structure_in_HSE06": "A 4-fold site of C is empty. A 4-fold site of C is empty. The two empty sites are 3.09 Å apart. Of the host's other atoms, these have drawn together: Si–Si from 3.08 to 2.40 Å.", "relaxation_energy_eV": {"HSE06": 0.6, "DD-r²SCAN": 0.64, "HISS": 0.75, "r²SCAN": 0.56}, "phonon_energy_meV": {"HSE06": 42, "DD-r²SCAN": 42, "HISS": 44, "r²SCAN": 41}, "Huang_Rhys_factor": {"HSE06": 13.0, "DD-r²SCAN": 14.0, "HISS": 16.0, "r²SCAN": 12.0}}], "electron_capture": {"reaction": "v_C–v_C(+3) + e⁻ → v_C–v_C(+2)", "centre": "attractive", "energy_released_eV": {"HSE06": 2.69, "DD-r²SCAN": 2.87, "HISS": 2.95, "r²SCAN": 2.47}, "barrier_on_the_curves_eV": {"HSE06": "not found, as the level stops moving", "DD-r²SCAN": "not found, as the level stops moving", "HISS": "not found, as the level stops moving", "r²SCAN": "not found, as the level stops moving"}, "Marcus's_barrier_eV": {"HSE06": 1.76, "DD-r²SCAN": 1.91, "HISS": 1.79, "r²SCAN": 1.54}, "emitted_light_eV": {"HSE06": 2.09, "DD-r²SCAN": 2.23, "HISS": 2.21, "r²SCAN": 1.91}, "absorbed_light_that_frees_the_carrier_eV": {"HISS": 3.62}, "no_cross_section": "The curves give none."}, "hole_capture": {"reaction": "v_C–v_C(+2) + h⁺ → v_C–v_C(+3)", "centre": "repulsive", "energy_released_eV": {"HSE06": 0.45, "DD-r²SCAN": 0.64, "HISS": 0.73, "r²SCAN": 0.13}, "barrier_on_the_curves_eV": {"HSE06": 0.02, "DD-r²SCAN": 0.0, "HISS": 0.0}, "Marcus's_barrier_eV": {"HSE06": 0.01, "DD-r²SCAN": 0.0, "HISS": 0.0, "r²SCAN": 0.09}, "emitted_light_eV": {"HISS": 0.06}, "absorbed_light_that_frees_the_carrier_eV": {"HSE06": 1.05, "DD-r²SCAN": 1.28, "HISS": 1.48, "r²SCAN": 0.7}, "doubts_on_the_cross_section": "In HSE06 the curves cross close to the minimum at which the coupling was taken, where a coupling that is linear in the move vanishes, so the cross-section may be off tenfold or more, mostly by being too small. A point charge overstates the repulsion of so heavy or weakly screened a carrier.", "direct_multiphonon_cross_section_at_300_K_cm²": {"HSE06": 5.1e-21, "r²SCAN": 5.7e-22}, "in_HSE06": {"coupling_eV_per_u½Å": 0.032, "coupling_taken_at": "v_C–v_C(+2)", "Sommerfeld_factor_at_300_K": 2.2e-05, "coefficient_at_300_K_cm³_per_s": 4.7e-14, "cross_section_cm²": {"150 K": 1.6e-22, "450 K": 2.7e-20}, "its_activation_energy_near_300_K_eV": 0.12}}, "agreement_between_methods": {"the_level_lies": {"in the gap's lower half": "HSE06, DD-r²SCAN, HISS and r²SCAN"}, "the_electron's_capture_is": {"inverted": "HSE06, DD-r²SCAN, HISS and r²SCAN"}, "the_hole's_capture_is": {"not inverted": "HSE06, DD-r²SCAN and r²SCAN", "inverted": "HISS"}, "range_of_λ_among_the_hybrids_as_percent_of_its_mean": 14}, "atoms_in_HSE06": {"orbital_that_takes_the_carrier": "By Löwdin's projections at x = 0.5 and one k-point, which can make like atoms differ, it has 30% on Si1 (mostly p), 20% on Si7 (mostly p) and 5% on Si6 (mostly p), and 4% on the half of the atoms that is furthest from the defect.", "bonds_and_near_distances_that_change_most_Å_from_+3_to_+2": ["Si1–Si7 3.207 → 2.404", "Si1–Si6 3.208 → 3.750", "Si1–Si5 3.205 → 3.733", "Si2–Si1 3.004 → 3.415", "C5–Si7 1.838 → 1.928", "Si9–C3 1.925 → 1.860", "Si8–C4 1.922 → 1.860", "Si1–C2 1.890 → 1.937", "Si1–C1 1.890 → 1.936"], "shortest_distances_between_a_vacancy's_neighbours_Å": ["Si–Si 3.21 → 2.40 (3.08 in the perfect crystal)", "Si–Si 3.10 → 2.86 (3.08 in the perfect crystal)", "Si–Si 3.11 → 2.90 (3.08 in the perfect crystal)", "Si–Si 3.22 → 3.09 (3.08 in the perfect crystal)", "Si–Si 3.22 → 3.09 (3.08 in the perfect crystal)", "Si–Si 3.00 → 3.42 (3.08 in the perfect crystal)"], "columns": "atom | place at x = 0, in Å from the defect's middle | move to x = 1, in Å | moments at x = 0 and 1, in μB | Bader charges likewise", "nearest_atoms": ["Si1 | 0.00 0.81 -0.60 | -0.01 -0.31 -0.58 | 0.20 0.00 | 1.34 1.15", "Si2 | 0.00 -0.92 1.86 | 0.00 0.06 0.09 | 0.03 0.00 | 2.37 2.18", "Si3 | -1.63 -1.83 -0.62 | 0.03 0.04 0.09 | 0.03 0.00 | 2.42 2.40", "Si4 | 1.63 -1.83 -0.62 | -0.01 0.03 0.10 | 0.04 0.00 | 2.42 2.42", "Si5 | -1.63 1.85 1.96 | 0.04 -0.07 -0.01 | 0.10 0.00 | 2.38 2.36", "Si6 | 1.63 1.86 1.96 | -0.04 -0.07 0.00 | 0.10 0.00 | 2.39 2.36", "Si7 | 0.00 -0.91 -3.31 | 0.00 0.20 0.05 | 0.12 0.00 | 2.38 2.15", "C1 | 1.51 1.74 -1.24 | 0.01 -0.06 -0.06 | 0.02 0.00 | -2.79 -2.77", "C2 | -1.51 1.74 -1.24 | -0.01 -0.05 -0.07 | 0.02 0.00 | -2.79 -2.77", "C3 | -1.54 0.00 -3.77 | -0.06 0.04 -0.11 | 0.01 0.00 | -2.83 -2.87", "C4 | 1.54 0.00 -3.77 | 0.05 0.04 -0.10 | 0.01 0.00 | -2.83 -2.87", "C5 | 0.00 -2.69 -3.78 | 0.00 0.11 0.05 | 0.02 0.00 | -2.84 -2.80", "Si8 | 1.54 0.00 -5.69 | 0.02 0.01 -0.04 | 0.01 0.00 | 2.85 2.87", "Si9 | -1.54 0.00 -5.69 | -0.02 0.01 -0.04 | 0.01 0.00 | 2.85 2.87"]}, "curves_in_HSE06": {"columns": "x | Q in u½Å | the cell's energy in eV above its own minimum, of v_C–v_C(+3) | of v_C–v_C(+2). Brackets mark a point that the curve leaves out, as one charge's electrons are changing their state there or before it, and a dash one that wasn't obtained.", "points": ["-1.40 | -5.85 | 2.633 | –", "-1.06 | -4.43 | 1.437 | (1.589)", "-0.69 | -2.89 | 0.596 | (0.952)", "-0.38 | -1.61 | 0.187 | 0.659", "0.00 | 0.00 | 0.000 | 0.508", "0.17 | 0.70 | 0.028 | 0.524", "0.33 | 1.40 | 0.089 | 0.530", "0.50 | 2.09 | 0.143 | 0.440", "0.67 | 2.79 | 0.196 | 0.262", "0.83 | 3.49 | 0.307 | 0.082", "1.00 | 4.19 | 0.538 | 0.000", "1.23 | 5.15 | 1.176 | 0.237", "1.35 | 5.67 | 1.749 | 0.635", "1.50 | 6.27 | (2.703) | 1.445", "1.63 | 6.84 | (3.970) | 2.656"]}, "host_crystal": {"primitive_cell_Å": ["3.0779 0.0000 0.0000", "-1.5390 2.6655 0.0000", "0.0000 0.0000 10.0772"], "supercell_matrix": [[0, 4, 0], [2, -1, -1], [-5, -2, 0]], "nearest_image_Å": 12.3, "means_over_directions_in_r²SCAN": {"optical_permittivity": 6.64, "static_permittivity": 10.0, "mean_longitudinal_optical_phonon_meV": 121}, "masses_of_one_band_and_valley_in_HSE06": {"electron": {"density_of_states": 0.35, "harmonic_mean": 0.34}, "hole": {"density_of_states": 1.6, "harmonic_mean": 0.68}}}, "notes_on_the_results": {"notes_with_values_in_HSE06_unless_they_name_another_method": ["In the search for starts this pair at +3 lay above its separated parts at every Fermi level, so there it isn't bound, and would last only while they can't move.", "In HSE06, DD-r²SCAN, HISS and r²SCAN the level stops moving along the line before it reaches the conduction band. An excited state, which an extended curve may follow, or other motions could still take it there, so this doesn't show that electrons are captured slowly.", "In HSE06, DD-r²SCAN, HISS and r²SCAN an atom moves by over 0.6 Å, so one straight vibration describes the change only roughly."]}, "run_times": ["HSE06 relaxation and search for lower electronic states in our DFT code (158 atoms): 27 s on one H100.", "HSE06 relaxation and search for lower electronic states in our DFT code, 2 runs (158 atoms): 30 to 32 s each on one H200.", "HSE06 in our DFT code: both charges' relaxations, the points of both curves, and the searches for lower electronic states (158 atoms): 162 s on one H200.", "HSE06 relaxation of the perfect supercell, and band edges in the primitive cell, in our DFT code (160 atoms): 12 s on one H200.", "HSE06 electron–phonon couplings with the band edges in our DFT code (158 atoms): 90 s on one H200.", "DD-r²SCAN in our DFT code: both charges' relaxations, the points of both curves, and the searches for lower electronic states (158 atoms): 230 s on one H200.", "DD-r²SCAN relaxation of the perfect supercell, and band edges in the primitive cell, in our DFT code (160 atoms): 15 s on one H100.", "HISS in our DFT code: both charges' relaxations, the points of both curves, and the searches for lower electronic states (158 atoms): 233 s on one H200.", "HISS relaxation of the perfect supercell, and band edges in the primitive cell, in our DFT code (160 atoms): 33 s on one H200.", "r²SCAN in our DFT code: both charges' relaxations, the points of both curves, and the searches for lower electronic states (158 atoms): 746 s on 32 vCPUs (Intel Xeon).", "r²SCAN relaxation of the perfect supercell, and band edges in the primitive cell, in our DFT code (160 atoms): 17 s on 32 vCPUs (AMD EPYC)."]}